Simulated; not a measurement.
{"formula": "LaZnAsO", "space_group": "P4/nmm", "property": "point defect", "of": {"defect": "As on O's site"}, "method": {"name": "HSE06 supercell at one k-point, with the atoms held where r²SCAN left them after a search in PBEsol, and corrected for its size", "program": "VASP 6.6.1, with our DFT code for the band gap and the permittivities, and pydefect 0.10.1 for the correction", "known_error": "This sort of defect wasn't checked systematically, but donors' levels deeper than 0.1 eV were 0.3 eV from measured ones on average, and anion vacancies' 0.5 eV."}, "notes": ["Charges from +1 to −1 were calculated, in a supercell of 64 atoms whose images lie 11.6 Å apart. There, at one mean-value k-point, away from Γ, VASP relaxed nine defect structures with PBEsol, and then, with r²SCAN, the best at each charge that the defect held. A relaxation stops, often at its first step in the second functional, once it is predicted to gain under 4 meV more in the first or 8 meV in the second, and that gain is counted. One that runs out of steps may have up to 50 meV left. The size correction (after Kumagai and Oba) uses a static permittivity of 20 to 26 by axis.", "Only the nearest neighbours are listed, so longer bonds may be left out."], "structure": {"origin_choice": 2, "cell": {"a": 4.09, "c": 9.109}, "sites": [["La", "2c", 0.25, 0.25, 0.3662], ["Zn", "2a", 0.75, 0.25, 0], ["As", "2c", 0.25, 0.25, 0.8314], ["O", "2b", 0.75, 0.25, 0.5]], "relaxed_in": "r²SCAN", "starting_structure": "a calculated one from the Materials Project"}, "values": {"host_band_gap_eV": 1.31, "stable_charges": [1, -1], "transition_levels": [{"charges": "+1/-1", "above_valence_band_eV": 0.62, "below_conduction_band_eV": 0.69}]}, "ground_state": {"method": "r²SCAN", "program": "our DFT code", "energy_above_hull_meV_per_atom": 0, "magnetic_order": "none"}, "notes_on_the_results": {"notes": ["VASP then ran HSE06 on four of the defect's structures and on the perfect cell, with the atoms held. Those are the states that were stable in r²SCAN or might become so, and the hybrid hasn't tested any other charge. The valence-band top is the perfect cell's highest level, moved by r²SCAN's step from its k-point to the true top, and the gap of 1.3 eV is HSE06's by our DFT code.", "As the Fermi level rises through the gap, the defect's charge goes from +1 to −1. (+1/−1) lies 0.62 eV above the valence-band top and 0.69 eV below the conduction-band bottom. It takes more than one electron at once (negative U), and there the charge 0 lies 0.11 eV higher.", "Counting from the valence-band top, the study from r²SCAN's energies, in the same gap, has (+1/−1) at 0.55 eV.", "At a charge of −1, it has 4 La at 2.67 Å and 4 O at 3.01 to 3.04 Å, where O had 4 La at 2.38 Å and 4 O at 2.89 Å. At a charge of +1, it has 1 As at 2.44 Å, 3 La at 2.69 to 2.90 Å and 2 O at 2.99 Å, where O had 4 La at 2.38 Å and 4 O at 2.89 Å (of which 1 La is now 3.07 Å away and 2 O are now 3.25 Å away), and lies 1.0 Å off the site.", "The remaining notes are on the crystal's structure and ground state.", "At its size, the gap in r²SCAN is typically 20 to 40% too narrow, by our tests, and can be under half the real one."]}, "run_times": {"this_property": ["Our DFT code, r²SCAN single point (8 atoms, 64 k-points): 7 s on 4 vCPUs (AMD EPYC).", "Our DFT code, HSE06 single point with band energies (8 atoms, 147 k-points, bands at 3 k-points): 74 s on 16 vCPUs (AMD EPYC).", "Our DFT code, r²SCAN single point with band energies (8 atoms, 128 k-points, bands at 4 k-points): 8 s on 4 vCPUs (AMD EPYC).", "Our DFT code, r²SCAN DFPT Γ-point phonons, permittivity and Born charges with their ground state (8 atoms, 144 k-points, 1,152-point k-mesh for the density and further k-points of its own for the field's response): 57 s on 16 vCPUs (AMD EPYC).", "pydefect, finite-size charge corrections, 15 runs: 2 to 4 s each on 4 vCPUs (AMD EPYC), summing to 38 s.", "Its runs, timed or not, include those on the perfect crystal, and the semilocal search for the defect's structures."]}}